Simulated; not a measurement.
{"formula": "BiAt", "space_group": "C2/m", "property": "electric field gradients and quadrupole couplings", "method": {"name": "r²SCAN+rVV10", "program": "dft", "known_error": "In our tests on 74 crystals, 83 quadrupole couplings of various elements lay typically 10% from the measured ones, and within 25% four times in five, though small ones can be far off."}, "notes": ["The gradients are for atoms at rest. Vzz is the tensor's principal value of largest size. A coupling is the size of eQVzz/h, for the isotope's tabulated quadrupole moment Q (Stone, IAEA, INDC(NDS)-0833, 2021, and for Bi arXiv:2503.19488). A site's number counts its element's sites in the structure's order. The gradients are calculated with harder PAW data than usual, which can change the gradients at elements other than Bi by about a tenth.", "Spin–orbit coupling is left out, which can move the gradients at and beside Bi and At. In our tests it moved some heavy elements' by next to nothing, and Bi's in Bi₂Se₃ by over half.", "The remaining notes are on the crystal's structure and ground state.", "Nearly all the compounds of At from which the hull is built are copies of like elements' compounds, so a missing competing phase is likelier than usual.", "Spin–orbit coupling, left out unless a result names it, is strong in At. In our r²SCAN tests it raised four astatides' formation energies by 0.2 eV per At atom, lowered KAtF₄'s by as much, and narrowed the astatides' gaps by up to 0.9 eV.", "Without spin–orbit coupling, the gap in r²SCAN+rVV10 of a compound of Pb, Bi or Po can be far wider than the real one, as it is in PbTe and Bi₂Te₃.", "With spin–orbit coupling a gap in r²SCAN+rVV10 is usually too narrow, so it needn't be nearer the real one than the gap without."], "structure": {"cell": {"a": 15.013, "b": 4.419, "c": 10.693, "beta": 107.94}, "sites": [["Bi", "4i", 0.1788, 0, 0.4899], ["Bi", "4i", 0.203, 0, 0.7851], ["At", "4i", 0.136, 0, 0.1151], ["At", "4i", 0.4577, 0, 0.2802]], "relaxed_in": "r²SCAN+rVV10", "starting_structure": "a guess, made by putting other elements into another crystal's structure, with its cell estimated from like compounds, by learned potentials and a fit to DFT's volumes"}, "values": {"sites": {"Bi1": {"Vzz_1e21_V_per_m2": -12.3, "asymmetry": 0.59, "Vzz_axis": "at 47° to its shortest bond (to Bi)", "isotope": "209Bi", "quadrupole_coupling_size_MHz": 126, "highest_NQR_line_MHz": 20.4}, "Bi2": {"Vzz_1e21_V_per_m2": -114, "asymmetry": 0.02, "Vzz_axis": "along c (towards a neighbouring Bi)", "isotope": "209Bi", "quadrupole_coupling_size_MHz": 1163, "highest_NQR_line_MHz": 194}, "At1": {"Vzz_1e21_V_per_m2": -68.4, "asymmetry": 0.28}, "At2": {"Vzz_1e21_V_per_m2": -95.0, "asymmetry": 0.19}}}, "ground_state": {"method": "r²SCAN+rVV10", "program": "dft", "energy_above_hull_meV_per_atom": 13, "magnetic_order": "none"}, "notes_on_the_results": {"notes": ["By Löwdin's projections, Bi1's p orbital along the axis of Vzz holds 1.08 electrons, and the two across it 1.00 each on average; Bi2's p orbital along the axis of Vzz holds 1.15 electrons, and the two across it 0.77 each on average. These counts move charge from anions to cations, so they compare only between sites with like neighbours, and to about 0.03 electron. In our tests such counts followed large changes of a gradient, but not always those of about 10%."]}, "run_times": {"this_property": ["r²SCAN+rVV10 single point with electric field gradients (8 atoms, 120 k-points, 800 eV cutoff): 95 s on 4 vCPUs (Intel Xeon).", "r²SCAN+rVV10 single point (8 atoms, 120 k-points): 45 s on 4 vCPUs (Intel Xeon).", "Together these used 9.3 vCPU-minutes."]}}